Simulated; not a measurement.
{"formula": "Ag3Au", "space_group": "I4/mmm", "property": "Bader charges", "method": {"name": "r²SCAN, with Bader's analysis of the density", "program": "our DFT code", "known_error": "In our tests on over 100 crystals, our DFT code's and VASP's mean charges of an element differed by 0.01 e in the median, and by about 0.3 e at most, in perchlorates, where our DFT code's match a calculation with all the electrons."}, "notes": ["A Bader charge is not an oxidation state: in a salt it's usually smaller, and in an alloy it also counts how the atoms share the space.", "Our own script averages the atoms' charges, and gives any maximum of the density on a bond between two like atoms of a non-metal or metalloid to those atoms.", "Electrons between the atoms, as in an electride, count as an atom's unless the density has a maximum there.", "The values leave out spin–orbit coupling."], "structure": {"cell": {"a": 4.107, "c": 8.222}, "sites": [["Ag", "2a", 0, 0, 0], ["Ag", "4d", 0, 0.5, 0.25], ["Au", "2b", 0, 0, 0.5]], "relaxed_in": "r²SCAN", "starting_structure": "a calculated one from the Alexandria database"}, "values": {"mean_charges_e": {"Ag": 0.12, "Au": -0.36}, "mean_basin_volumes_Å3": {"Ag": 16.5, "Au": 19.9}}, "ground_state": {"method": "r²SCAN", "program": "our DFT code", "energy_above_hull_meV_per_atom": 0, "magnetic_order": "none"}, "run_times": {"this_property": ["Our DFT code, r²SCAN single point with Bader charges (4 atoms, 3,200 k-points): 18 s on 4 vCPUs (AMD EPYC)."]}}